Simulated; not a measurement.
{"formula": "Sr3RhRu2O9", "space_group": "P-3m1", "property": "Bader charges", "method": {"name": "r²SCAN, with Bader's analysis of the density", "program": "our DFT code", "known_error": "In our tests on over 100 crystals, our DFT code's and VASP's mean charges of an element differed by 0.01 e in the median, and by about 0.3 e at most, in perchlorates, where our DFT code's match a calculation with all the electrons."}, "notes": ["A Bader charge is not an oxidation state: in a salt it's usually smaller, and in an alloy it also counts how the atoms share the space.", "Our own script averages the atoms' charges, and gives any maximum of the density on a bond between two like atoms of a non-metal or metalloid to those atoms.", "Electrons between the atoms, as in an electride, count as an atom's unless the density has a maximum there.", "The remaining notes are on the crystal's structure and ground state.", "Without a U, r²SCAN can turn an insulating oxide or halide with moments into a metal.", "The ground state leaves out spin–orbit coupling, which is strong on Rh and Ru, and can change or remove the moments, and with them the order and any gap.", "r²SCAN can give a metal moments that are too large, or that the real one lacks, and can choose the wrong order."], "structure": {"cell": {"a": 5.578, "c": 6.842}, "sites": [["Sr", "1a", 0, 0, 0], ["Sr", "2d", "1/3", "2/3", 0.3374], ["Rh", "1b", 0, 0, 0.5], ["Ru", "2d", "1/3", "2/3", 0.8321], ["O", "3e", 0.5, 0, 0], ["O", "6i", 0.168, 0.832, 0.671]], "relaxed_in": "r²SCAN", "starting_structure": "a calculated one from the Alexandria database"}, "values": {"mean_charges_e": {"Sr": 1.65, "Rh": 1.52, "Ru": 1.96, "O": -1.15}, "mean_basin_volumes_Å3": {"Sr": 15.9, "Rh": 10.8, "Ru": 9.9, "O": 11.8}}, "ground_state": {"method": "r²SCAN", "program": "our DFT code", "energy_above_hull_meV_per_atom": 36, "magnetic_order": "ferromagnetic"}, "run_times": {"this_property": ["Our DFT code, r²SCAN single point with Bader charges (15 atoms, 486 k-points, spin-polarised): 22 s on 16 vCPUs (AMD EPYC)."]}}